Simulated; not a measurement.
{"material": "perovskite SrTiO₃ with 1 Bi for Sr and 1 Na for Sr in 4 formula units, in the lowest arrangement found, stress-free", "wanted": "its permittivity, soft modes and gap, as a capacitor's dielectric", "series": ["perovskite SrTiO₃ with n times 1 Bi for Sr and 1 Na for Sr, in the lowest arrangement found, stress-free: the share changes", "perovskite SrTiO₃ with 1 M for Sr and 1 Na for Sr in 4 formula units, in the lowest arrangement found, stress-free: M changes", "perovskite SrTiO₃ with 1 Bi for Sr and 1 M for Sr in 4 formula units, in the lowest arrangement found, stress-free: M changes", "perovskite SrTiO₃ with 1 Bi for Sr in 4 formula units, made neutral, in the lowest arrangement found, stress-free: what makes it neutral changes"], "method": "Plane-wave PAW DFT in VASP 6.6.1 (a patched build, r10 and r13), at 0 K and without spin, in a neutral periodic cell, Sr₂BiNaTi₄O₁₂. It has a cutoff of 600 eV, mostly the GW potentials, a correction for Pulay stress, and 16 k-points, moved a quarter of a step off Γ. The learned potential PET-MAD relaxed all 3 distinct arrangements of the added and missing atoms. It then searched for distortions from 40 shaken starts, and PBEsol relaxed its lowest 3 minima and went on from the lowest. Each functional relaxed the atoms and the lattice itself, and went on downhill wherever a vibration at Γ was unstable, alone or with a strain, whose stiffness was taken from the learned potential. So only distortions with this cell's period were tried. Force constants are by central differences: along all 57 directions in PBEsol, and along the soft and polar ones (19 in r²SCAN+rVV10 and 14 in the LDA) in the others, with PBEsol's between the rest. Optical permittivities and Born charges are by perturbation theory, which VASP doesn't have for meta-GGAs. So each permittivity that is labelled r²SCAN+rVV10 has that functional's structure and forces, but PBEsol's optical part and Born charges on that structure. For fields of 1 MV/cm, the atoms are relaxed at fixed strain under the field's forces on their zero-field Born charges, with the symmetry that the field leaves. Gaps are on a finer mesh through Γ. A hybrid's is for the r²SCAN+rVV10 structure, as PBEsol's gap there plus the hybrid's change from it on a coarse mesh. The dielectric-dependent hybrid is PBE0 with its share of exact exchange set to 1 over PBEsol's mean optical permittivity there. In r²SCAN+rVV10 the force on an atom of Na has a numerical ripple as it crosses the real-space grid. That was measured by sliding the whole crystal rigidly, at one k-point, and taken off the force constants, though some of it remains in the structure and in the values in a field. ", "definitions": "Permittivities are relative and at fixed strain, for one domain with classical ions at 0 K, and have no part from moving walls, hopping defects or carriers. a, b and c are the conventional axes of the ideal perovskite structure, as this cell deforms them. Where it shears them, values along a, b and c are along the three perpendicular directions that lie nearest to them. A mean is a third of the trace. A numerical range is for every force constant being 0.1 eV/Å² stiffer or softer, and a permittivity is given as over a value where a direction that carries a dipole is too flat to resolve. The permittivity between two fields is the change in electric displacement over the change in field, each applied to the relaxed cell. An axis's soft mode is the lowest transverse vibration that gives at least a tenth of the ions' permittivity along it, or else the one that gives most. Where several give about a tenth, a slight change in the forces can change which that is. A negative frequency is an imaginary one. A polar distortion is one that allows a polarisation which the ions on their ideal sites wouldn't, and may be only a dopant's off-centring. Shifts are from the nearest ideal sites, less the anions' mean shift. Their polarisation has no part from the electrons, and includes that of the atoms that move around a dopant or vacancy, which isn't ferroelectricity. Space groups hold within 0.012 Å, and coordinations are Hoppe's effective ones. A cell's framework is the bonds of the cations on Ti's sites, up to 1.3 times each one's mean length. The cell counts as its phase while it keeps most of the ideal framework's bonds, gains few others, and keeps roughly its shape, so it may be tilted, distorted, or rebuilt around a dopant.", "known_errors": ["Against measurements, where the first method is judged by marks that were set beforehand. In these checks alone, a cell with any polar distortion counts as having a 1/ε of 0, since none of the measured crystals is ferroelectric.", "1/ε of titanates and KTaO₃ at room temperature, in r²SCAN+rVV10, PBEsol and the LDA: 5 values are off by a mean 46%, 61% and 32%, or with signs −43%, −61% and −12% (mark 20%). That misses. Scored again afterwards, with each polar cell's own permittivity: 5 values are off by a mean 36%, 42% and 32%, or with signs −33%, −41% and −12%.", "1/ε of rutile, titanates and BaZrO₃ under 50 K, in r²SCAN+rVV10, PBEsol and the LDA: 6 values are off by a mean 32%, 49% and 31%, or with signs −27%, −49% and −2.7% (mark 20%). That misses.", "1/ε between undoped oxides or their axes, in r²SCAN+rVV10, PBEsol and the LDA: 20 changes are off by 23%, 24% and 26% of their mean size (mark 50%); the sign is right in 20, 20 and 20 of 20 (mark 80%). That passes. Scored again afterwards, with each polar cell's own permittivity: 20 changes are off by 24%, 26% and 26% of their mean size; the sign is right in 20, 19 and 20 of 20.", "1/ε with doping or alloying, in rutile, perovskites and MgO, where Al in rutile has only a sign, in r²SCAN+rVV10, PBEsol and the LDA: 7 changes are off by 132%, 122% and 136% of their mean size (mark 50%); the sign is right in 8, 5 and 7 of 10 (mark 80%). That misses. Scored again afterwards, with each polar cell's own permittivity: 7 changes are off by 62%, 72% and 63% of their mean size; the sign is right in 8, 6 and 7 of 10.", "Whether a crystal, alloy or strained film is ferroelectric when cold, in r²SCAN+rVV10, PBEsol and the LDA: it's right in 17, 15 and 17 of 19 (mark 80%). That passes.", "SrTiO₃'s permittivity between ±1 MV/cm at room temperature, from a fit that is probably extrapolated, and which of two directions in rutile a field lowers more, in r²SCAN+rVV10, PBEsol and the LDA: 1 value is off by 39%, 54% and 17%, or with signs 39%, 54% and 17% (mark 30%); the sign is right in 1, 1 and 1 of 1 (mark 100%). That misses.", "Undoped oxides' soft modes at room temperature, in r²SCAN+rVV10, PBEsol and the LDA: 11 values are off by a mean 17%, 27% and 15%, or with signs −14%, −27% and −9% (mark 15%). That misses.", "Undoped oxides' lattice constants at room temperature, in r²SCAN+rVV10, PBEsol and the LDA: 12 values are off by a mean 0.2%, 0.3% and 1.2%, or with signs −0.2%, −0.3% and −1.2% (mark 0.5%). That passes.", "Undoped oxides' optical permittivity, which for the first method is PBEsol's on its structure, in r²SCAN+rVV10, PBEsol and the LDA: 7 values are off by a mean 15%, 16% and 15%, or with signs 15%, 16% and 15% (mark 10%). That misses.", "Undoped oxides' gaps, mostly optical ones, in HSE06, the dielectric-dependent hybrid, r²SCAN+rVV10, PBEsol and the LDA: 18 values are off by a mean 8%, 6%, 29%, 42% and 40%, or with signs −2.6%, 3.0%, −29%, −42% and −40% (mark 10%); 11 changes are off by 38%, 20%, 38%, 48% and 43% of their mean size (mark 50%); the sign is right in 10, 11, 10, 9 and 10 of 11 (mark 80%). That passes.", "Undoped SrTiO₃ is slightly ferroelectric here in r²SCAN+rVV10 and PBEsol, but not in the LDA, so a change that undoes this can raise its permittivity. The real crystal isn't polar even when cold, because of its ions' quantum motion, which is left out here.", "A ferroelectric cell's permittivity is that of one frozen domain. So a dopant or strain that makes it more polar can lower it here, and yet raise it at room temperature, by bringing the Curie point nearer. No such permittivity has a check against measurements.", "A finer k-mesh moved a soft mode's force constant by up to 0.1 eV/Å² in rutile, anatase and SrTiO₃, which is about 3% of a permittivity of 100, and 30% of one of 1,000. Equivalent axes can differ by as much. Four cases were repeated whole on finer meshes, which moved their gaps by under 1%.", "In the first 63 repeats in Quantum ESPRESSO, with other potentials, PBEsol's 1/ε differed by a median 3%. Soft crystals differed more: KTaO₃'s permittivity was about 330 here and 2,500 there, and BaO's 109 and 75.", "A doped cell is one arrangement, and not an average over them. So the arrangement, and the cell's shape, can decide the sign of a change, and of a trend with the share.", "The learned potential slightly favours polar forms. Of the first 135 cells that were searched again from another seed, two ended lower, by 1 and 4 meV per formula unit. "], "doubts": ["Some of these results are doubtful; see the notes after them."], "static_permittivity_along_a_b_c": {"r²SCAN+rVV10": [28.1, 63.4, 74.6], "PBEsol": [33.7, 77.5, 95.1], "LDA": [55.0, 95.1, 125]}, "mean_static_permittivity": {"r²SCAN+rVV10": 55.4, "PBEsol": 68.8, "LDA": 91.7}, "principal_static_permittivities": {"r²SCAN+rVV10": [27.1, 64.4, 74.6], "PBEsol": [31.1, 80.2, 95.1], "LDA": [43.1, 107, 125]}, "optical_permittivity_along_a_b_c": {"PBEsol on the r²SCAN+rVV10 structure": [5.75, 6.09, 6.11], "PBEsol": [5.81, 6.16, 6.2], "LDA": [6.2, 6.36, 6.44]}, "along c (the most polarisable axis in PBEsol)": {"static_permittivity's_numerical_range": {"r²SCAN+rVV10": [72.0, 77.6], "PBEsol": [90.9, 100.0], "LDA": [117, 134]}, "permittivity_between_fields_of_±1_MV_per_cm": {"r²SCAN+rVV10": 71.9, "PBEsol": 95.3, "LDA": 125}, "polarisation_gained_in_each_field_uC_per_cm2": {"r²SCAN+rVV10": [6.28, 6.28], "PBEsol": [8.35, 8.35], "LDA": [10.99, 10.99]}, "energy_stored_in_each_field_J_per_cm3": {"r²SCAN+rVV10": [3.02, 3.02], "PBEsol": [4.16, 4.16], "LDA": [5.49, 5.49]}}, "soft_mode_along_a_b_c_per_cm": {"r²SCAN+rVV10": [125, 103, 121], "PBEsol": [72, 96, 116], "LDA": [76, 76, 82]}, "its_share_of_the_ions'_permittivity": {"r²SCAN+rVV10": [0.1, 0.14, 0.19], "PBEsol": [0.12, 0.18, 0.28], "LDA": [0.28, 0.21, 0.26]}, "the_cell's_lowest_and_highest_optical_vibration_per_cm": {"PBEsol": [72, 821]}, "gap_eV": {"r²SCAN+rVV10": 2.7, "PBEsol": 2.29, "LDA": 2.22, "HSE06": 3.86, "dielectric-dependent hybrid": 3.84}, "dielectric-dependent_hybrid's_share_of_exact_exchange": 0.167, "space_group": {"r²SCAN+rVV10": "Pm, with a polar distortion", "PBEsol": "Pm, with a polar distortion", "LDA": "Pm, with a polar distortion"}, "a_b_c_A": {"r²SCAN+rVV10": [3.957, 3.848, 3.898], "PBEsol": [3.949, 3.856, 3.882], "LDA": [3.869, 3.833, 3.844]}, "angles_deg": {"r²SCAN+rVV10": [90.0, 90.0, 89.7], "PBEsol": [90.0, 90.0, 89.5], "LDA": [90.0, 90.0, 89.6]}, "volume_per_formula_unit_A3": {"r²SCAN+rVV10": 59.35, "PBEsol": 59.11, "LDA": 57.01}, "mean_polar_shift_of_Ti_along_a_b_c_A": {"r²SCAN+rVV10": [-0.209, -0.016, 0.0], "PBEsol": [-0.201, -0.025, 0.0], "LDA": [-0.153, -0.035, 0.0]}, "polarisation_of_the_ions'_shifts_by_formal_charges_uC_per_cm2": {"r²SCAN+rVV10": 39.9, "PBEsol": 38.8, "LDA": 31.9}, "mean_angle_at_the_anions_that_join_octahedra_deg": {"r²SCAN+rVV10": 163.9, "PBEsol": 163.3, "LDA": 162.3}, "what_explains_them_in_r²SCAN+rVV10": {"by_element": {"Sr": {"mean_bond_A": 2.7, "shortest_bond_A": 2.509, "coordination": 10.5, "largest_shift_A": 0.26, "mean_PBEsol_born_charge_along_a_b_c_e": [2.54, 2.55, 2.6]}, "Na": {"mean_bond_A": 2.661, "shortest_bond_A": 2.439, "coordination": 9.2, "largest_shift_A": 0.25, "mean_PBEsol_born_charge_along_a_b_c_e": [1.19, 1.22, 1.2]}, "Bi": {"mean_bond_A": 2.342, "shortest_bond_A": 2.245, "coordination": 5.2, "largest_shift_A": 0.51, "mean_PBEsol_born_charge_along_a_b_c_e": [4.3, 4.3, 4.73]}, "Ti": {"mean_bond_A": 1.927, "shortest_bond_A": 1.796, "coordination": 5.3, "largest_shift_A": 0.23, "mean_PBEsol_born_charge_along_a_b_c_e": [5.67, 6.43, 6.39]}, "O": {"largest_shift_A": 0.26, "mean_PBEsol_born_charge_along_a_b_c_e": [-2.77, -3.03, -3.06]}}, "framework's_bonds": {"ideal": 24, "lost": 0, "new": 0}, "valence_edge": {"over_the_mean_potential_at_the_oxygen_cores_eV": 122.25, "elements'_shares": {"O": 0.95}}, "conduction_edge": {"over_the_mean_potential_at_the_oxygen_cores_eV": 124.95, "elements'_shares": {"Ti": 0.95}}}, "changes": {"from": "perovskite SrTiO₃, stress-free", "1000 over the mean static permittivity": {"r²SCAN+rVV10": 16.6, "PBEsol": 11.4, "LDA": 9.4, "methods_agree_on_the_sign": "yes"}, "the permittivity between fields of ±1 MV/cm along the most polarisable axis": {"r²SCAN+rVV10": -167.1, "PBEsol": -171.7, "LDA": -70.0, "methods_agree_on_the_sign": "yes"}, "the gap, in eV": {"r²SCAN+rVV10": 0.32, "PBEsol": 0.17, "LDA": 0.24, "HSE06": 0.37, "dielectric-dependent hybrid": 0.42, "methods_agree_on_the_sign": "yes"}}, "r²SCAN+rVV10_structure": {"cell_A": [[3.968, 3.859, 0.0], [3.945, -3.836, 0.0], [0.0, 0.0, -7.797]], "fractional_positions": {"Sr": "0.9747 0.9861 0.5000; 0.4968 0.4928 0.0000", "Na": "0.9825 0.9799 0.0000", "Bi": "0.4366 0.4621 0.5000", "Ti": "0.9831 0.4880 0.7598; 0.9831 0.4880 0.2402; 0.4880 0.9853 0.7558; 0.4880 0.9853 0.2442", "O": "0.0309 0.4738 0.5000; 0.0161 0.5371 0.0000; 0.2947 0.2931 0.7510; 0.5127 0.0560 0.5000; 0.2947 0.2931 0.2490; 0.4919 0.9833 0.0000; 0.2402 0.7811 0.7309; 0.2402 0.7811 0.2691; 0.7876 0.2334 0.7707; 0.7353 0.7336 0.7340; 0.7876 0.2334 0.2293; 0.7353 0.7336 0.2660"}}, "notes_on_the_results": {"doubts": ["In r²SCAN+rVV10, PBEsol and the LDA the cell is polar, so its permittivity may be a frozen ferroelectric's, and far from that at room temperature."]}, "run_times": ["a search with the learned potential PET-MAD (20 atoms): 179 s on 16 vCPUs (AMD EPYC).", "PBEsol relaxation in VASP, 4 runs (20 atoms): 203 to 459 s each on 16 vCPUs (AMD EPYC).", "PBEsol forces on displaced atoms in VASP, 4 runs (20 atoms): 778 to 1,091 s each on 16 vCPUs (AMD EPYC).", "r²SCAN+rVV10 relaxation in VASP (20 atoms): 1,248 s on 16 vCPUs (AMD EPYC).", "PBEsol permittivity and Born charges by perturbation theory in VASP, 2 runs (20 atoms): 837 to 930 s each on 16 vCPUs (AMD EPYC, Intel Xeon).", "r²SCAN+rVV10 forces on displaced atoms in VASP, 10 runs (20 atoms): 467 to 1,076 s each on 16 vCPUs (AMD EPYC, Intel Xeon).", "r²SCAN+rVV10 forces on a crystal that slides across the grid in VASP, 5 runs (20 atoms): 110 to 918 s each on 16 vCPUs (AMD EPYC, Intel Xeon).", "r²SCAN+rVV10 relaxation under constant forces in VASP, 2 runs (20 atoms): 468 to 1,263 s each on 16 vCPUs (AMD EPYC).", "r²SCAN+rVV10 levels on a fine mesh in VASP (20 atoms): 376 s on 16 vCPUs (AMD EPYC).", "PBEsol relaxation under constant forces in VASP (20 atoms): 277 s on 16 vCPUs (AMD EPYC).", "PBEsol levels on a fine mesh in VASP, 2 runs (20 atoms): 143 to 228 s each on 16 vCPUs (AMD EPYC, Intel Xeon).", "LDA relaxation in VASP (20 atoms): 397 s on 16 vCPUs (AMD EPYC).", "LDA forces on displaced atoms in VASP, 2 runs (20 atoms): 274 to 907 s each on 16 vCPUs (AMD EPYC, Intel Xeon).", "LDA permittivity and Born charges by perturbation theory in VASP (20 atoms): 571 s on 16 vCPUs (AMD EPYC).", "LDA relaxation under constant forces in VASP (20 atoms): 314 s on 16 vCPUs (AMD EPYC).", "LDA levels on a fine mesh in VASP (20 atoms): 221 s on 16 vCPUs (AMD EPYC).", "HSE06 single point in VASP (20 atoms): 605 s on 32 vCPUs (AMD EPYC).", "dielectric-dependent hybrid single point in VASP (20 atoms): 620 s on 32 vCPUs (AMD EPYC)."]}